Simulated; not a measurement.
{"formula": "TcOs", "space_group": "P-6m2", "property": "optical response and colour of a metal", "method": {"name": "r²SCAN", "program": "dft", "known_error": "In our tests on 21 metals, its reflectance near 633 nm missed the measured one by 4 percentage points in the median, but by 19 to 28 in copper, TiN and AuAl₂, and in an earlier test by 38 in VN."}, "notes": ["The spectrum is that of independent particles, without local fields or spin–orbit coupling. The free electrons' damping isn't calculated, but taken as 0.1 eV. The transitions between bands are smeared by 0.1 eV, and their lifetimes, which would smooth peaks and dips, are left out.", "A reflectance is a flat surface's at normal incidence, and the colour is that of its mirror reflection in daylight. They and ε are means over polarisations. The film is free-standing and has that mean ε, and the sunlight is AM1.5G. The sphere is far smaller than the wavelength, and a value for a range is a mean over photon energy. The dip is the lowest clear local minimum from 390 to 750 nm, and its place is only rough.", "The lowest plasmon is taken as the first energy at which ε₁ rises through zero with an ε₂ under 2, or under 5 if that zero is sharp. The strongest peak of energy loss can lie far higher. Over 8 eV ε₁ often grazes zero, so the plasmon can be many eV wide, and another zero could have counted. Its energy hasn't been tested against measurement."], "values": {"unscreened_plasma_energy_of_free_electrons_eV": 7.87, "least_unscreened_plasma_energy_over_polarisations_eV": 7.51, "polarisation_of_plasmon_and_onset": "along c", "lowest_plasmon_eV": 10.7, "interband_onset_eV": null, "reflectance_percent": {"450 nm": 67, "550 nm": 59, "633 nm": 55, "650 nm": 55}, "permittivity_at_633_nm": {"ε1": 16, "ε2": 24}, "dip_in_reflectance": {"wavelength_nm": 670, "reflectance_percent": 54}, "interband_ε2": {"0.5 eV": 75, "0.75 eV": 39, "1 eV": 28, "1.25 eV": 27, "1.5 eV": 25, "2 eV": 25, "3 eV": 39, "5 eV": 15}, "colour_CIELAB": {"L*": 81, "a*": 0, "b*": -7, "C*": 7}, "sunlight_absorbed_by_an_opaque_piece_percent": 34, "daylight_through_a_10_nm_film_percent": 12, "width_of_hyperbolic_range_eV": 0.0, "absorption_of_a_small_sphere_in_water_um2_per_um3": {"400 to 700 nm": 5.9, "700 to 1350 nm": 4.3}, "mean_interband_ε2_from_800_to_2500_nm": 35}, "structure": {"cell": {"a": 2.737, "c": 4.339}, "sites": [["Tc", "1a", 0, 0, 0], ["Os", "1d", "1/3", "2/3", 0.5]], "relaxed_in": "r²SCAN", "starting_structure": "a calculated one, made by putting other elements into a structure from the Materials Project or the Crystallography Open Database and relaxing it with the learned potential PET-OMat"}, "ground_state": {"method": "r²SCAN", "program": "dft", "energy_above_hull_meV_per_atom": 9, "magnetic_order": "none"}, "notes_on_the_results": {"notes": ["The free electrons' plasma energy is 7.87 eV (7.5 across c and 8.5 along c). The plasmon is given for light polarised along c, where the crystal conducts best. That polarisation's ε₁ first rises through zero at 2.04 eV, but with an ε₂ of 24 that is too damped to count as a plasmon. The lowest zero that is sharp, or has little loss, is the plasmon at 10.70 eV.", "Up to 8 eV, the mean ε₂ of the transitions between bands has a local peak of 50 at 2.7 eV. For light polarised along c, the ε₂ of the transitions between bands is already over 1 at 0.3 eV, the lowest energy that is looked at, so no onset is given. A clear window, in which it stays under 1 just above the plasmon, is looked for only where the plasmon lies under 5 eV.", "At 633 nm, by axis, ε is 26 + 23i across c and −3.7 + 24i along c. Depending on the polarisation, it reflects 53% across c and 59% along c, a contrast of 6 points.", "The absorption of a small sphere of it in water has no strong, clear peak between 0.5 and 5 eV, but rises to 23 μm² per μm³ by 5 eV. The sphere's plasmon needs ε₁ near −3.5 and a small ε₂.", "From 1.34 eV to 2.04 eV, ε₁ is negative for one polarisation and positive for another, and that is the widest of several such stretches. But to count as hyperbolic it has to be larger in size than ε₂ in both, and no such range is 0.05 eV wide. Within that stretch it comes nearest at 1.69 eV, where ε is 11 + 19i across c and −16 + 28i along c.", "The remaining notes are on the crystal's structure and ground state.", "The crystal lies 9 meV per atom above another structure of this formula, one from OQMD in space group Pmma."]}, "run_times": {"this_property": ["r²SCAN single point with independent-particle optics (2 atoms, 2,560 k-points, 38 bands, k·p interpolation between the k-points): 22 s on 4 vCPUs (AMD EPYC)."]}}